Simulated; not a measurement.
{"formula": "Cs2SrZnCl6", "space_group": "Fm-3m", "property": "band gap", "method": {"name": "HSE06, without phonons or spin–orbit coupling, but for the values that name the coupling", "program": "dft"}, "structure": {"cell": {"a": 10.545}, "sites": [["Cs", "8c", 0.25, 0.25, 0.25], ["Sr", "4a", 0, 0, 0], ["Zn", "4b", 0.5, 0.5, 0.5], ["Cl", "24e", 0.2673, 0, 0]], "relaxed_in": "r²SCAN+rVV10", "starting_structure": "a calculated one from the Alexandria database"}, "values": {"band_gap_eV": 5.86, "gap_type": "direct", "valence_top_at": "Γ", "conduction_bottom_at": "Γ", "least_direct_gap_eV": 5.86, "band_gap_with_spin_orbit_eV": 5.84}, "ground_state": {"method": "r²SCAN+rVV10", "program": "dft", "energy_above_hull_meV_per_atom": 44, "band_gap_eV": 5.03, "magnetic_order": "none"}, "notes_on_the_results": {"notes": ["The gap with spin–orbit coupling is HSE06's, less the 0.02 eV that the coupling takes from the gap in r²SCAN on this structure."], "on_the_method": {"known_error": "In our tests on ten ionic halides to which it gave 4 to 6 eV, HSE06 was 1.1 to 2.6 eV narrower than the measured band gap."}}, "run_times": {"this_property": ["HSE06 single point with band energies (10 atoms, 16 k-points, bands at 2 k-points): 12 s on 16 vCPUs (Intel Xeon).", "r²SCAN single point, 2 runs (10 atoms): 4 s (3×3×3 k-mesh) and 6 s (5×5×5 k-mesh) on 4 vCPUs (Intel Xeon).", "r²SCAN single point with band energies, 2 runs (10 atoms, 3×3×3 k-mesh): 7 s (bands at 2 k-points) and 8 s (bands at 20 k-points) on 4 vCPUs (Intel Xeon).", "r²SCAN+SOC single point with band energies (10 atoms, 3×3×3 k-mesh, with a search for the band edges over many further k-points): 11 s on 16 vCPUs (Intel Xeon).", "Together these used 7.8 vCPU-minutes.", "Of these, the runs added for a study of the band edges with spin–orbit coupling (methods run: r²SCAN, r²SCAN+SOC) used 4.6 vCPU-minutes.", "A calculation may also rest on runs that weren't added for it."]}}